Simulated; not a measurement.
{"formula": "MgTi2NiPt2Zn2", "space_group": "P-4m2", "property": "magnetic moments under pressure", "method": {"name": "r²SCAN, from cells of slightly less and more volume with the shape and atoms relaxed, at 0 K", "program": "dft", "known_error": "In our tests of r²SCAN on three strongly magnetic metals, the net moment's fall with pressure was within 12% of the measured one in two of them, but three times too small in YFe₂, and in 29 crystals whose d ln m/d ln V was 1 or more, another meta-GGA found no magnetic order in half, and typically differed by a factor of two in the rest."}, "notes": ["The values leave out spin–orbit coupling."], "caution": "The crystal's structure or ground state is in some doubt; see the notes after the results.", "values": {"log_moment_slope_with_log_volume": 0.01, "hydrostatic_bulk_modulus_GPa": 156}, "structure": {"cell": {"a": 4.314, "c": 6.241}, "sites": [["Mg", "1a", 0, 0, 0], ["Ti", "2g", 0, 0.5, 0.2684], ["Ni", "1c", 0.5, 0.5, 0.5], ["Pt", "1b", 0.5, 0.5, 0], ["Pt", "1d", 0, 0, 0.5], ["Zn", "2g", 0, 0.5, 0.7431]], "relaxed_in": "r²SCAN", "starting_structure": "a calculated one from the Open Quantum Materials Database"}, "ground_state": {"method": "r²SCAN", "program": "dft", "energy_above_hull_meV_per_atom": 89, "magnetic_order": "antiferromagnetic"}, "notes_on_the_results": {"notes": ["With 2% less and more volume (steps of 0.02 in ln V), and the shape and atoms relaxed, in the same magnetic order, the pressure changes by +3.28 and −2.98 GPa, which is a bulk modulus of 156 GPa. Each 1% of volume changes a by 0.27% and c by 0.47%.", "The integral of the spin density's size, which is 0.14 μB per atom, changes by −0.06% when squeezed and by −0.04% when stretched, so d ln m/d ln V is 0.01.", "The remaining notes are on the crystal's structure and ground state.", "Only some starts reach its moments, and DFT often gives such a metal moments that the real one lacks, so this one's may not be real."]}, "run_times": {"this_property": ["r²SCAN relaxation in a fixed cell, 8 runs (16 atoms, 384 k-points, spin-polarised): from 93 s (1 step) to 3.3 min (2 steps) on 16 vCPUs (Intel Xeon), summing to 20 min."]}}